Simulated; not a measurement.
{"formula": "Mn6O11F", "space_group": "Cm", "property": "a calculation that gave no result", "of": {"calculation": "magnetocrystalline anisotropy", "settings": {"functional": "r2SCAN", "self-consistent": false}}, "method": {"name": "magnetocrystalline anisotropy, for the crystal as relaxed in r²SCAN+U (U = 1.7 eV on Mn)", "program": "dft"}, "notes": ["The remaining notes are on the crystal's structure and ground state.", "In our tests on oxides, the gap in r²SCAN with a U missed measured ones by 0.5 eV on average, and was about as often too wide as too narrow.", "r²SCAN+U can choose the wrong magnetic order, or give one to a crystal that really has none."], "caution": "The crystal's structure or ground state is in some doubt; see the notes after the results.", "structure": {"cell": {"a": 8.601, "b": 6.198, "c": 6.994, "beta": 113.18}, "sites": [["Mn", "2a", 0, 0, 0], ["Mn", "2a", 0.0037, 0, 0.4826], ["Mn", "2a", 0.3293, 0, 0.8286], ["Mn", "2a", 0.3345, 0, 0.3191], ["Mn", "2a", 0.6525, 0, 0.6627], ["Mn", "2a", 0.6666, 0, 0.1607], ["O", "2a", 0.1064, 0, 0.2809], ["O", "2a", 0.23, 0, 0.0267], ["O", "2a", 0.4297, 0, 0.6209], ["O", "2a", 0.5665, 0, 0.3666], ["O", "2a", 0.7645, 0, 0.9571], ["O", "4b", -0.0026, 0.3052, 0.9918], ["O", "4b", 0.1652, 0.1963, 0.6635], ["O", "4b", 0.3307, 0.3049, 0.3221], ["F", "2a", 0.8866, 0, 0.6941]], "relaxed_in": "r²SCAN+U (U = 1.7 eV on Mn)", "starting_structure": "a calculated one from the Materials Project"}, "ground_state": {"method": "r²SCAN+U", "program": "dft", "energy_above_hull_meV_per_atom": 30, "magnetic_order": "ferrimagnetic", "kind_of_order_is_decided_in_this_method": false}, "notes_on_the_results": {"notes": ["The anisotropy is not settled, since the spins' response to spin–orbit coupling comes out unstable. An unstable response may be the method's fault, or the calculated collinear order may be no minimum.", "The remaining notes are on the crystal's structure and ground state.", "Another structure of this formula, one from the Materials Project in space group Amm2, lies 5 meV per atom below the crystal.", "The magnetic order is undecided, since the runs disagree on how the lowest states rank.", "Against the structure on which the magnetic orders were first compared, the lowest one's relaxation shifts atoms by up to 0.08 Å."]}, "run_times": {"this_calculation": ["r²SCAN single point with force-theorem magnetic anisotropy, stopped by an error, 3 runs (18 atoms, 98 k-points, spin-polarised): 37 s to 2.2 min each on 16 vCPUs, summing to 4.2 min."]}}